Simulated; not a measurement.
{"formula": "MgCr2O4", "space_group": "Cmcm", "property": "relaxed structure and ground state", "method": {"name": "r²SCAN+D3", "program": "dft", "in_general": "The crystal is relaxed with density functional theory in a plane-wave PAW code, using r²SCAN+D3, with spin. That is r²SCAN, a meta-GGA functional, with the D3(BJ) correction for dispersion forces. DFT starts from a learned potential's guess (PET-MAD or PET-OMat) where that lies near the starting structure, and from the starting structure too where the guess goes far. A few collinear magnetic orders are tried wherever a moment survives, and the relaxation keeps the starting symmetry unless such an order lowers it. All this is at 0 K, for perfectly ordered crystals, without zero-point energy, spin–orbit coupling or a Hubbard U. D3 adds an attraction between pairs of atoms, whose strength goes by their elements and their numbers of neighbours. It is used with Becke–Johnson damping and without its three-body term. D4 has one, but its pair terms differ too, since they depend on charges and have other fitted numbers. In the binding between layers, chains or molecules, that difference outweighed the triples in about half of 38 crystals that we compared. For some elements the pairs' strength can change abruptly with the number of neighbours, which put steps of up to 75 meV per atom in the energies of their measured crystals as we scaled the cells. Such steps turned up with Cr, Mn, Fe, Co, Ni, Ge, Mo, Tc, Ru, Pd, In, Sn, W, Re, Tl and Pb, though seldom with some of them."}, "notes": ["The dispersion term of r²SCAN+D3 can change abruptly with an atom's number of neighbours. As we scaled measured crystals' cells, this put steps of up to 53 meV per atom in the energies of some with Cr. We didn't check this crystal or its elements' references for such a step. One could make its cell and energy wrong."], "caution": "Some of these results are doubtful; see the notes after them.", "structure": {"cell": {"a": 2.832, "b": 9.458, "c": 9.64}, "sites": [["Mg", "4c", 0, 0.1132, 0.25], ["Cr", "8f", 0, 0.3677, 0.0714], ["O", "4a", 0, 0, 0], ["O", "4c", 0, 0.4618, 0.25], ["O", "8f", 0, 0.2719, 0.6145]], "relaxed_in": "r²SCAN+D3", "starting_structure": "a calculated one from the Materials Project", "before_relaxation": {"space_group": "Cmcm", "cell": {"a": 2.926, "b": 9.672, "c": 9.829}, "sites": [["Mg", "4c", 0, 0.1092, 0.25], ["Cr", "8f", 0, 0.3668, 0.0717], ["O", "4a", 0, 0, 0], ["O", "4c", 0, 0.4633, 0.25], ["O", "8f", 0, 0.2703, 0.6136]]}}, "values": {"volume_Å3_per_atom": 9.22, "density_g_per_cm3": 4.95, "formation_energy_eV_per_atom": -2.579, "band_gap_eV": 2.13, "least_direct_gap_eV": 2.27, "magnetic_order": "antiferromagnetic", "net_spin_moment_μB_per_formula_unit": 0.0, "largest_atomic_spin_moment_μB": 2.33}, "notes_on_the_results": {"notes": ["Relaxed MgCr₂O₄: space group Cmcm, 14 atoms in the primitive cell, 9.22 Å³ per atom, 4.95 g/cm³", "Neighbours: Mg has 8 O (2 at 2.01, 4 at 2.21 and 2 at 2.64 Å). Cr has 6 O (1 at 1.94, 2 at 1.98 and 3 at 2.01 Å) [CrO₆ octahedron, angles 84 to 97°]. O1 has 4 Cr at 2.01 Å and 2 Mg at 2.64 Å. O2 has 2 Cr at 1.94 Å and 2 Mg at 2.01 Å. O3 has 3 Cr (2 at 1.98 and 1 at 2.01 Å) and 2 Mg at 2.21 Å. The shortest Mg–Mg distance is 2.83 Å, Cr–Cr 2.83 Å and Mg–Cr 2.96 Å.", "Formation energy: −2.579 eV per atom, from hcp Mg (space group P6_3/mmc), antiferromagnetic bcc Cr (space group Im-3m) and O₂ molecules.", "Magnetism: antiferromagnetic, with no net moment. Spins are opposed in all of the Cr–Cr pairs at 2.83 Å and in all at 2.86 Å. The pairs that O bridges at over 140° are Cr–O–Cr at 4.02 Å (180°), all parallel. The moments within atomic spheres, whose radii are about 0.4 of each atom's shortest bond and so grow with it, are Cr ±2.33, O2 ±0.04 μB.", "This is the lowest state found from 14 collinear starts. On the structure relaxed from parallel spins, rougher runs with fewer k-points give the states these energies in meV per Cr, by the share of Cr–Cr pairs that are opposed: this order (all at 2.86 Å, all at 2.88 Å, none at 3.43 Å and none at 4.06 Å), −74; all at 2.86 Å, none at 2.88 Å, none at 3.43 Å and all at 4.06 Å, −71; all at 2.86 Å, all at 2.88 Å, all at 3.43 Å and none at 4.06 Å, −71; all at 2.86 Å, none at 2.88 Å, all at 3.43 Å and all at 4.06 Å, −68; parallel, 0. With each relaxed and with the full k-points, this state lies 85 meV per Cr below parallel spins. The list leaves out further states, from −45 up.", "This order shifts atoms by up to 0.01 Å, which is averaged out in the structure above.", "Band gap (r²SCAN+D3): 2.13 eV, indirect. The least direct gap is 2.27 eV. That is in the zone of the magnetic cell, which is twice as large as the crystal's primitive cell and folds its bands."]}, "run_times": {"this_calculation": ["r²SCAN+D3 single point, 16 runs: from 4 s (14 atoms, 48 k-points, light settings) to 10 s (28 atoms, 24 k-points, spin-polarised, light settings) on 4 vCPUs (AMD EPYC), summing to 2.0 min.", "r²SCAN+D3 single point, 4 runs (spin-polarised): from 10 s (14 atoms, 324 k-points) to 21 s (28 atoms, 160 k-points) on 16 vCPUs (AMD EPYC), summing to 56 s.", "r²SCAN+D3 relaxation, 4 runs (spin-polarised, 6 steps): from 7 s (14 atoms, 80 k-points) to 11 s (28 atoms, 40 k-points) on 16 vCPUs (AMD EPYC), summing to 38 s.", "r²SCAN+D3 single point with band energies, 3 runs (28 atoms, 160 k-points, spin-polarised): from 13 s (bands at 32 k-points) to 26 s (bands at 109 k-points) on 16 vCPUs, summing to 61 s.", "s-dftd3, D3 dispersion energies at several volumes (14 atoms): 1 s on 4 vCPUs (AMD EPYC).", "Together these used 50 vCPU-minutes."]}}